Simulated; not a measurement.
{"formula": "Au2Al2Se3S", "space_group": "C2", "property": "elastic stiffness", "method": {"name": "r²SCAN, from the stresses under strains of about 1% with the atoms relaxed, at 0 K", "program": "dft", "known_error": "In our tests of r²SCAN on semiconductors and insulators without moments, the bulk modulus was typically 6% from the measured one (167 crystals), and the shear modulus 4%, mostly too high (57)."}, "notes": ["The constants are the independent ones, in Voigt's notation, with x along a and y in the plane of a and b.", "The first three moduli are a polycrystal's, as Hill's means of Reuss's and Voigt's bounds, and they give the sound speeds and the Debye temperature. The hydrostatic bulk modulus is a single crystal's, in the limit of zero pressure. The minimum conductivity is Cahill's estimate of what vibrations alone would carry in the same solid fully disordered, at high temperature, and isn't the crystal's.", "An elastically stable crystal can still have unstable vibrations.", "The values leave out spin–orbit coupling.", "The remaining notes are on the crystal's structure and ground state.", "The gap in r²SCAN is typically 20 to 30% too narrow, by our tests.", "With spin–orbit coupling a gap in r²SCAN is usually too narrow, so it needn't be nearer the real one than the gap without."], "caution": "Some of these results are doubtful; see the notes after them.", "structure": {"cell": {"a": 12.043, "b": 6.035, "c": 6.051, "beta": 120.71}, "sites": [["Au", "4c", 0.1336, 0, 0.7024], ["Al", "4c", 0.1249, 0.4893, 0.3547], ["Se", "2a", 0, 0.7211, 0], ["Se", "4c", 0.226, 0.1908, 0.2524], ["S", "2b", 0, 0.3138, 0.5]], "relaxed_in": "r²SCAN", "starting_structure": "a calculated one from the Open Quantum Materials Database"}, "values": {"bulk_modulus_GPa": 32.8, "shear_modulus_GPa": 15.5, "young_modulus_GPa": 40.1, "poisson_ratio": 0.3, "elastically_stable": true, "elastic_constants_GPa": {"C11": 48.2, "C12": 31.4, "C13": 13.7, "C22": 62.7, "C23": 20.5, "C33": 59.6, "C44": 15.5, "C55": 9.5, "C66": 32.4, "C15": -1.7, "C25": 7.0, "C35": 3.2, "C46": 11.3}, "density_g_per_cm3": 6.3, "hydrostatic_bulk_modulus_GPa": 32.0, "bulk_modulus_bounds_GPa": [32.0, 33.5], "shear_modulus_bounds_GPa": [12.5, 18.5], "universal_anisotropy_index": 2.5, "bulk_over_shear_modulus": 2.12, "young_moduli_along_x_y_z_GPa": [29.1, 34.0, 52.3], "linear_compressibilities_along_x_y_z_per_TPa": [13.1, 6.16, 12.0], "longitudinal_sound_speed_km_per_s": 2.91, "transverse_sound_speed_km_per_s": 1.57, "mean_sound_speed_km_per_s": 1.75, "debye_temperature_K": 182, "minimum_lattice_thermal_conductivity_W_per_m_K": 0.41}, "ground_state": {"method": "r²SCAN", "program": "dft", "energy_above_hull_meV_per_atom": 95, "magnetic_order": "none"}, "notes_on_the_results": {"notes": ["The crystal is so anisotropic that its polycrystal's shear modulus, and what follows from that, is only a rough guide.", "The remaining notes are on the crystal's structure and ground state.", "The crystal's relaxation moved far from the starting structure."]}, "run_times": {"this_property": ["r²SCAN relaxation in a fixed cell for the elastic constants, 9 runs (8 atoms, 120 k-points): from 8 s (5 steps) to 53 s (6 steps) on 16 vCPUs, summing to 3.6 min."]}}